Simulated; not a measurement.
{"conductor": "TaN (WC type)", "boundary": "(42-63) twin boundary", "disorientation_deg": 65, "series": ["The resistance of grain boundaries in TaN (WC type): twins by 180° about the boundary's normal", "The resistance of the (42-63) twin boundary in WC type conductors"], "method": "Landauer transmission at zero bias between two semi-infinite perfect crystals, from plane-wave PAW DFT in our DFT code, in r²SCAN, PBEsol and LAK (the meta-GGA of Lebeda, Aschebrock and Kümmel), all on one structure. The junction's potential comes from a slab of 318 atoms, with about 25 Å or more of each crystal, k-points that span 57 Å or more, Fermi–Dirac occupations at 300 K and no search for lower electronic states. Each crystal's potential comes from a bulk run of its own. The plane waves fade out smoothly around 510 eV in r²SCAN, 480 eV in PBEsol and 570 eV in LAK. The conductance per area, G, is averaged over the electrons' energies at 300 K, with the atoms at rest, and is summed over 1,248 inequivalent k-points in r²SCAN, which the program refined. With G₁ and G₂ the perfect crystals' ballistic conductances, the specific resistance is 1/G − (1/G₁ + 1/G₂)/2, a formula that takes the arriving electrons' directions to be randomised. 1 fΩ m² is 10⁻¹⁵ Ω m². In r²SCAN, PBEsol and LAK we left out the program's second self-consistent run, at 300 K and on refined k-points.", "structure_found_by": "The clean boundary is flat, ordered and at 0 K. 4,202 trials on interatomic potentials, ranked by the learned potential PET-MAD, proposed its forms, at the crystal's own composition. r²SCAN relaxed the best in a periodic bicrystal, whose boundaries are about 13 Å apart, and this is the lowest that ended soundly, or the simplest that ties with it. It was then set between two perfect crystals at r²SCAN's lattice, which were held at the offset of that bicrystal's grains, and r²SCAN relaxed the 19 Å between them again, in a slab with about 7 Å or more of each.", "tests": "On 15 ordered grain boundaries in 11 conductors, 25 Å of each crystal in the slab changed the resistance by at most 0.5%. Relaxing a region about 10 Å thicker around each of those boundaries changed its resistance by at most 2%. As a second code, SIESTA with TBtrans repeated 200 of our smaller ordered boundaries in PBEsol, on the same structures and by the same formula. Of those, 95 had a guest, and 183 were drawn at random. It gave no result on 2 more. Our DFT code's whole resistance differed from SIESTA's by a median 1.3%, and by at most 20%.", "lab_check": "We found no usable measurement of the resistance of a boundary or fault in such a compound. On elemental metals' clean boundaries this method missed its lab check, as in earlier studies, since real polycrystals resisted up to several times as much.", "doubts": ["Some of these results are doubtful; see the notes after them."], "results": {"r²SCAN": {"specific_resistance_fOhm_m2": 142, "conductance_per_fOhm_m2": 0.005808, "perfect_crystal's_ballistic_conductance_per_fOhm_m2": 0.033, "percent_of_channels_reflected": 82.4, "program's_estimate_of_the_k_sum's_error_in_the_conductance_percent": 1.0}, "PBEsol": {"specific_resistance_fOhm_m2": 103, "conductance_per_fOhm_m2": 0.007962, "perfect_crystal's_ballistic_conductance_per_fOhm_m2": 0.0433, "percent_of_channels_reflected": 81.6, "program's_estimate_of_the_k_sum's_error_in_the_conductance_percent": 0.9}, "LAK": {"specific_resistance_fOhm_m2": 188, "conductance_per_fOhm_m2": 0.004445, "perfect_crystal's_ballistic_conductance_per_fOhm_m2": 0.0272, "percent_of_channels_reflected": 83.7, "program's_estimate_of_the_k_sum's_error_in_the_conductance_percent": 1.0}, "PBEsol+SOC": {"no_result": "It ran out of memory."}}, "range_across_methods_as_percent_of_their_mean": 59.4, "resistivity_that_one_such_boundary_across_a_line_every_10_nm_would_add_uOhm_cm": {"r²SCAN": 1420, "PBEsol": 1030, "LAK": 1880}, "copper_calculated_likewise": {"boundary": "Σ5 (210)[001] symmetric tilt boundary", "specific_resistance_fOhm_m2": {"r²SCAN": 0.142, "PBEsol": 0.14, "LAK": 0.146}, "this_boundary's_over_that": {"r²SCAN": 1000, "PBEsol": 740, "LAK": 1300}}, "the_boundary": {"about": "In r²SCAN, for the clean boundary in the periodic bicrystal. A bond joins unlike atoms within 2.78 Å. An atom is disturbed if its neighbours lie, as a root mean square, over a tenth of the shortest bond from their places in either grain.", "lattice_constants_A": [2.937, 2.937, 2.885], "energy_J_m2": 3.22, "excess_volume_A3_per_A2": 0.53, "repeat's_area_A2": 50.1, "the_boundary's_plane_is": "no mirror or glide plane", "disturbed_atoms_per_nm2": 53.9, "net_bonds_missing_per_nm2": 22.0, "shortest_distances_A": {"bicrystal": {"N–N": 2.62, "N–Ta": 1.99, "Ta–Ta": 2.81}, "bulk": {"N–N": 2.88, "N–Ta": 2.23, "Ta–Ta": 2.88}}}, "its_electrons": {"method": "r²SCAN", "percent_reflected_at_0.15_eV_below_the_Fermi_level_at_it_and_0.15_eV_above": [45, 83, 79], "least_and_most_Bader_charge_e": {"between_the_crystals": {"N": [-1.72, -1.62], "Ta": [1.12, 1.85]}, "in_the_lower_crystal": {"N": -1.66, "Ta": 1.66}}}, "structure": {"repeat_in_the_plane_A": [[6.4738, 0.0, 0.0], [0.666, 7.7407, 0.0]], "lower_crystal": {"fills_the_heights_below_A": 3.663, "vectors_A": [[-6.4738, 0.0, 0.0], [-0.666, -7.7407, 0.0], [-3.2369, -2.5065, 0.4299]], "atoms_A": [["Ta", 6.219, 3.823, 6.493], ["N", 5.6, 3.319, 8.571]]}, "atoms_between_A": [["N", 6.839, 7.669, 3.842], ["Ta", 4.887, 3.381, 3.914], ["N", 3.602, 5.163, 4.273], ["Ta", 1.651, 0.874, 4.345], ["N", 0.366, 2.656, 4.7], ["Ta", 5.554, 6.109, 4.774], ["N", 3.601, 0.15, 5.134], ["Ta", 2.318, 3.602, 5.205], ["N", 1.033, 5.383, 5.56], ["Ta", 5.552, 1.096, 5.633], ["N", 4.269, 2.876, 5.993], ["Ta", 2.986, 6.33, 6.067], ["N", 1.035, 0.371, 6.418], ["Ta", 6.219, 3.823, 6.491], ["N", 4.937, 5.605, 6.854], ["Ta", 2.983, 1.318, 6.932], ["N", 1.704, 3.101, 7.275], ["Ta", 6.887, 6.553, 7.35], ["N", 4.93, 0.593, 7.715], ["Ta", 3.657, 4.042, 7.789], ["N", 2.377, 5.832, 8.138], ["Ta", 0.403, 1.529, 8.207], ["N", 5.604, 3.319, 8.578], ["Ta", 4.328, 6.771, 8.662], ["N", 2.355, 0.82, 8.996], ["Ta", 1.092, 4.277, 9.056], ["N", 6.272, 6.058, 9.43], ["Ta", 4.305, 1.745, 9.556], ["N", 3.035, 3.538, 9.844], ["Ta", 1.75, 6.991, 9.931], ["N", 6.306, 0.998, 10.201], ["Ta", 5.023, 4.495, 10.365], ["N", 3.742, 6.274, 10.717], ["Ta", 1.64, 1.983, 10.791], ["N", 0.58, 3.813, 11.082], ["Ta", 5.714, 7.305, 11.333], ["N", 3.468, 1.069, 11.45], ["Ta", 2.474, 4.712, 11.626], ["N", 1.235, 6.397, 11.945], ["N", 4.47, 4.387, 12.399], ["Ta", 2.96, 7.447, 12.586], ["Ta", 4.355, 2.36, 12.688], ["Ta", 6.332, 4.932, 12.846], ["N", 5.625, 0.833, 13.027], ["N", 2.354, 3.158, 13.334], ["Ta", 0.415, 2.268, 13.909], ["Ta", 3.603, 4.787, 14.294], ["N", 1.6, 0.512, 14.337], ["Ta", 6.71, 7.347, 14.674], ["N", 4.927, 2.976, 14.753], ["N", 1.631, 5.559, 15.158], ["Ta", 2.944, 2.036, 15.174], ["Ta", 6.158, 4.564, 15.638], ["N", 4.259, 0.308, 15.641], ["N", 0.997, 2.783, 15.972], ["Ta", 2.919, 7.092, 15.994], ["N", 4.202, 5.303, 16.373], ["Ta", 5.499, 1.836, 16.492], ["N", 0.311, 0.054, 16.826], ["Ta", 2.251, 4.37, 16.884], ["N", 3.544, 2.571, 17.263], ["Ta", 5.492, 6.864, 17.327], ["N", 6.79, 5.088, 17.715], ["Ta", 1.597, 1.621, 17.756], ["N", 3.539, 7.582, 18.116], ["Ta", 4.82, 4.137, 18.195], ["N", 6.117, 2.354, 18.558], ["Ta", 1.59, 6.645, 18.619], ["N", 2.874, 4.86, 18.977], ["Ta", 4.158, 1.408, 19.058], ["N", 6.113, 7.369, 19.413], ["Ta", 0.923, 3.917, 19.481], ["N", 2.207, 2.134, 19.843], ["Ta", 4.158, 6.423, 19.911], ["N", 5.444, 4.641, 20.274], ["Ta", 0.257, 1.189, 20.343], ["N", 2.207, 7.147, 20.703], ["Ta", 3.492, 3.695, 20.773], ["N", 4.779, 1.914, 21.135], ["Ta", 6.73, 6.203, 21.202], ["N", 1.541, 4.42, 21.563], ["Ta", 2.826, 0.968, 21.634], ["N", 4.778, 6.927, 21.995], ["Ta", 6.063, 3.475, 22.065], ["N", 0.874, 1.693, 22.424], ["Ta", 2.825, 5.981, 22.494]], "upper_crystal": {"fills_the_heights_above_A": 22.674, "vectors_A": [[6.4738, 0.0, 0.0], [0.666, 7.7407, 0.0], [3.2369, 2.5065, 0.4299]], "atoms_A": [["Ta", 0.921, 3.918, 19.486], ["N", 1.54, 4.421, 21.564]]}}, "notes_on_the_results": {"doubts": ["Few or none of the search's random starts led straight to this form, so a lower one may well exist.", "In r²SCAN, PBEsol and LAK: a crystal has few channels. "]}, "run_times": ["r²SCAN relaxation between two leads, in our DFT code (150 atoms): 35 s on one H100.", "r²SCAN transmission in our DFT code (318 atoms): 1,252 s on one H100.", "PBEsol transmission in our DFT code (318 atoms): 1,895 s on one H100.", "transmission in our DFT code, with no result as it ran out of memory, 5 runs: 5 to 252 s each on one H100.", "LAK transmission in our DFT code, in which at least one calculation stopped for want of memory, 2 runs: 2 to 5 s each on 32 vCPUs (AMD EPYC, AMD EPYC 9755).", "LAK transmission in our DFT code (318 atoms): 1,225 s on one H100.", "PBEsol+SOC transmission in our DFT code, in which at least one calculation stopped for want of memory, 3 runs: 3 to 5 s each on 32 vCPUs (AMD EPYC, Intel Xeon)."]}